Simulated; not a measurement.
{"formula": "LiSr2Si3", "space_group": "Fddd", "property": "surface energy and work function", "of": {"face": "(0 1 0)", "termination": "Li (out of LiSi2), with Si at 0.10 Å, 2 Si (out of LiSi2) at 1.29 Å, 4 Sr at 2.48 Å, LiSi2 at 3.68 Å, Si at 3.80 Å, Si at 4.86 Å, LiSi2 at 4.98 Å and 4 Sr at 6.18 Å beneath it as cut"}, "method": {"name": "r²SCAN on a slab", "program": "dft", "known_error": "In our r²SCAN tests, work functions were 0.2 eV too low on average and up to 0.7 (37 faces of 16 crystals), and five elements' mean surface energies within 21% of measurement; compounds' are untested."}, "notes": ["The surface stress is rough: in our test on one face of a metal, it went from 0.8 to 1.9 N/m with the mesh and the thickness.", "The cut isn't flat, but goes round some atoms.", "The cut breaks 20.6 Sr–Si (3.37 to 3.44 Å), 10.3 Li–Sr (3.36 to 3.37 Å) and 5.1 Li–Si (2.55 Å) bonds per nm², for the two new faces together.", "The slab is bare and stoichiometric. A learned potential (PET-OMat) chose its cut and starting positions, from which r²SCAN relaxed it. A reconstruction may have been missed, and no other thickness was tried."], "caution": "Some of these results are doubtful; see the notes after them.", "values": {"surface_energy_J_per_m2": 0.94, "work_function_eV": 3.51, "tensile_surface_stress_averaged_over_directions_N_per_m": 0.4, "outer_atoms_move_out_from_slab_middle_A": {"Li": 0.11}}, "structure": {"origin_choice": 2, "cell": {"a": 8.523, "b": 14.813, "c": 18.245}, "sites": [["Li", "16f", 0.125, 0.2922, 0.125], ["Sr", "16g", 0.125, 0.125, 0.0009], ["Sr", "16g", 0.125, 0.125, 0.5006], ["Si", "16f", 0.125, 0.4642, 0.125], ["Si", "32h", 0.1154, 0.2949, 0.878]], "relaxed_in": "r²SCAN", "starting_structure": "a calculated one from the Materials Project", "slab": {"atoms": 48, "thickness_A": 14.8, "surface_cell": {"a": 8.52, "b": 10.07, "gamma": 65.0}}}, "ground_state": {"method": "r²SCAN", "program": "dft", "energy_above_hull_meV_per_atom": 0, "magnetic_order": "none"}, "notes_on_the_results": {"notes": ["Those differ slightly, which adds to the error of any difference between the runs, and can by itself fail a check.", "The remaining notes are on the crystal's structure and ground state.", "The ground state's bands, in r²SCAN, touch or overlap only slightly, and that functional can close a real gap."]}, "run_times": {"this_property": ["The learned potential PET-OMat, first guess at the structure, which DFT may not use (24 atoms): 12 s on 4 vCPUs (AMD EPYC).", "The learned potential PET-OMat, screening and relaxations of candidate slabs, 4 runs: from 49 s (at most 112 atoms, 1 face) to 5.0 min (at most 112 atoms, 13 faces) on 16 vCPUs (AMD EPYC), summing to 9.7 min.", "r²SCAN relaxation in a fixed cell, 4 runs (48 atoms, cell with vacuum): from 39 s to 65 s (both of those: 20 k-points, 5 steps) on 16 vCPUs (AMD EPYC), summing to 3.8 min.", "r²SCAN single point, 6 runs: from 20 s (48 atoms, 35 k-points, cell with vacuum) to 72 s (24 atoms, 378 k-points) on 16 vCPUs (AMD EPYC), summing to 5.0 min.", "r²SCAN single point with band energies (48 atoms, 35 k-points, bands at 14 k-points, cell with vacuum): 36 s on 16 vCPUs (AMD EPYC).", "r²SCAN single point (48 atoms, 49 k-points, cell with vacuum): 1.8 min on 16 vCPUs (AMD EPYC).", "Together these used 5.6 vCPU-hours.", "These runs were for 4 cuts of its faces together."]}}